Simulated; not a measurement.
{"formula": "YMn6Ge6", "space_group": "P6/mmm", "property": "vacancy", "of": {"defect": "Y vacancy", "charge": 0}, "method": {"name": "r²SCAN supercell, relaxed in a fixed cell", "program": "dft", "known_error": "In 25 pure metals the vacancy's energy was 0.3 eV from the measured one on average and up to 1.1 eV off; no alloy or metallic compound was checked, and of magnetic compounds only two oxides, whose O vacancies were 0.3 and 0.9 eV too high."}, "notes": ["It is in an antiferromagnetic supercell of 104 atoms that repeats every 10.4 Å.", "In the compound the chemical potential of Y is at most its element's, and wherever it is lower, the vacancy costs less by as much.", "The remaining notes are on the crystal's structure and ground state.", "r²SCAN can give a metal moments that are too large, or that the real one lacks, and can choose the wrong order."], "values": {"formation_energy_with_its_atom_put_in_its_element_eV": 3.51, "the_same_with_no_atom_moved_eV": 4.01, "element_as": "hcp Y (space group P6_3/mmc, ferromagnetic in r²SCAN, unlike the real metal; the moments lower that metal by about 40 meV per Y atom)", "change_of_net_moment_muB": 0.0}, "structure": {"cell": {"a": 5.183, "c": 8.145}, "sites": [["Y", "1a", 0, 0, 0], ["Mn", "6i", 0.5, 0, 0.2517], ["Ge", "2c", "1/3", "2/3", 0], ["Ge", "2d", "1/3", "2/3", 0.5], ["Ge", "2e", 0, 0, 0.3448]], "relaxed_in": "r²SCAN", "starting_structure": "a calculated one from the Materials Project"}, "ground_state": {"method": "r²SCAN", "program": "dft", "energy_above_hull_meV_per_atom": 36, "magnetic_order": "antiferromagnetic"}, "notes_on_the_results": {"notes": ["Relaxing moves the nearest atoms: 8 Ge by 0.10 to 0.28 Å inwards; 12 Mn by 0.01 Å outwards.", "A learned potential (PET-OMat) gave DFT its first guess, and found no other low minimum by pushing the atoms around this vacancy."]}, "run_times": {"this_property": ["The learned potential PET-OMat, relaxations of a supercell with a vacancy (103 atoms, 1 defect position): 51 s on 16 vCPUs (AMD EPYC).", "r²SCAN relaxation in a fixed cell, 2 runs (18 k-points, spin-polarised): 3.8 min (104 atoms, 4 steps) and 5.5 min (103 atoms, 5 steps) on 16 vCPUs (Intel Xeon).", "r²SCAN single point, 3 runs (spin-polarised): from 66 s (26 atoms, 576 k-points) to 12 min (103 atoms, 144 k-points) on 16 vCPUs (Intel Xeon), summing to 16 min.", "r²SCAN single point (26 atoms, 72 k-points, spin-polarised): 64 s on 4 vCPUs (Intel Xeon).", "Together these used 7.0 vCPU-hours.", "Its runs, timed or not, include those on the perfect crystal, but not any shared ones behind its element's energy."]}}